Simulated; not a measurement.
{"formula": "YAg3Se3", "space_group": "R-3", "property": "Bader charges", "method": {"name": "r²SCAN, with Bader's analysis of the density", "program": "our DFT code", "known_error": "In our tests on over 100 crystals, our DFT code's and VASP's mean charges of an element differed by 0.01 e in the median, and by about 0.3 e at most, in perchlorates, where our DFT code's match a calculation with all the electrons."}, "notes": ["A Bader charge is not an oxidation state: in a salt it's usually smaller, and in an alloy it also counts how the atoms share the space.", "Our own script averages the atoms' charges, and gives any maximum of the density on a bond between two like atoms of a non-metal or metalloid to those atoms.", "The remaining notes are on the crystal's structure and ground state.", "r²SCAN puts Cu's and Ag's filled d levels too high, so such a compound's gap is typically 0.6 to 1.1 eV too narrow, and can close."], "structure": {"cell": {"a": 7.428, "c": 20.913}, "sites": [["Ag", "18f", 0.0033, 0.3425, 0.3713], ["Y", "6c", 0, 0, 0.1664], ["Se", "18f", 0.001, 0.6628, 0.4274]], "relaxed_in": "r²SCAN", "starting_structure": "a calculated one from the Alexandria database"}, "values": {"mean_charges_e": {"Ag": 0.29, "Y": 1.96, "Se": -0.94}, "mean_basin_volumes_Å3": {"Ag": 20.5, "Y": 15.3, "Se": 29.7}}, "ground_state": {"method": "r²SCAN", "program": "our DFT code", "energy_above_hull_meV_per_atom": 24, "magnetic_order": "none"}, "run_times": {"this_property": ["Our DFT code, r²SCAN single point with Bader charges (14 atoms, 5×5×5 k-mesh): 29 s on 4 vCPUs (AMD EPYC)."]}}